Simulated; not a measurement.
{"formula": "Y4N2Se2S", "space_group": "C2/m", "property": "Seebeck coefficient against doping and temperature", "of": {"carriers": "holes"}, "method": {"name": "Boltzmann equation at a constant relaxation time, on HSE06's bands with spin–orbit coupling, as our own script fitted them to its levels and r²SCAN's", "program": "The DFT code and BoltzTraP2 26.3.1", "known_error": "In our only tests with gaps over 1 eV in r²SCAN, on three oxides and TiCoSb, whose gaps reach 2.2 eV, it fell short of all 14 measured coefficients, typically by a third."}, "notes": ["BoltzTraP2 interpolated the bands from 391 k-points that symmetry leaves distinct, and misses further points near the edges by about 1 meV.", "Each mass is that of one parabolic band with as many holes and the same conductivity or Seebeck coefficient.", "The values without an axis are for grains of all orientations side by side. In so low a symmetry the axes are the conductivity's principal ones, which are found anew at each doping and temperature.", "While one sign of carrier conducts, the coefficient depends on how the relaxation time changes with energy, and not on its length. The second set of values has scattering in proportion to the density of states, which in doped crystals missed measurements by more, nearly always falling short, and sometimes had the wrong sign.", "Doping only moves the Fermi level in the static crystal's bands, which is crude at 10²¹ per cm³. Phonon drag and polarons are left out, and whether the crystal can be so doped or so heated isn't calculated.", "The remaining notes are on the crystal's structure and ground state.", "The gap in r²SCAN is typically 20 to 30% too narrow, by our tests."], "caution": "Some of these results are doubtful; see the notes after them.", "values": {"net_doping_per_cm3": [1e+18, 1e+19, 1e+20, 1e+21], "seebeck_coefficient_microvolt_per_K": {"300 K": [524, 328, 150, 47], "600 K": [624, 426, 236, 99], "900 K": [694, 496, 303, 144]}, "seebeck_coefficient_with_scattering_by_density_of_states_microvolt_per_K": {"300 K": [462, 269, 102, -10], "600 K": [557, 360, 171, 15], "900 K": [613, 415, 221, 48]}, "seebeck_coefficient_by_axis_microvolt_per_K": {"best conducting": {"300 K": [527, 330, 152, 37], "600 K": [622, 424, 233, 86], "900 K": [686, 488, 294, 133]}, "second": {"300 K": [522, 326, 149, 54], "600 K": [626, 428, 239, 100], "900 K": [694, 496, 302, 138]}, "third": {"300 K": [506, 310, 133, 127], "600 K": [641, 444, 265, 194], "900 K": [771, 574, 385, 225]}}, "conductivity_over_relaxation_time_1e18_per_ohm_m_s": {"300 K": [0.032, 0.32, 3.1, 23], "600 K": [0.028, 0.28, 2.8, 21], "900 K": [0.024, 0.23, 2.3, 18]}, "conductivity_over_relaxation_time_by_axis_1e18_per_ohm_m_s": {"best conducting": {"300 K": [0.064, 0.64, 6.3, 47], "600 K": [0.058, 0.58, 5.6, 41], "900 K": [0.047, 0.47, 4.5, 34]}, "second": {"300 K": [0.025, 0.25, 2.4, 19], "600 K": [0.022, 0.22, 2.1, 17], "900 K": [0.018, 0.18, 1.8, 14]}, "third": {"300 K": [0.0061, 0.06, 0.54, 3.9], "600 K": [0.005, 0.05, 0.48, 5.2], "900 K": [0.0053, 0.052, 0.52, 5.7]}}, "fermi_level_below_the_valence_band_top_eV": {"300 K": [-0.09, -0.03, 0.05, 0.24], "600 K": [-0.24, -0.12, 0.01, 0.21], "900 K": [-0.43, -0.25, -0.06, 0.17]}, "conductivity_mass_in_electron_masses": {"300 K": [0.89, 0.89, 0.92, 1.2], "600 K": [0.99, 0.99, 1.0, 1.3], "900 K": [1.2, 1.2, 1.2, 1.5]}, "seebeck_mass_in_electron_masses": {"300 K": [1.3, 1.3, 1.3, 1.6], "600 K": [1.4, 1.4, 1.4, 1.8], "900 K": [1.6, 1.6, 1.6, 1.9]}, "highest_power_factor_over_relaxation_time_1e10_W_per_m_K2_s": {"300 K": 7.0, "600 K": 21, "900 K": 38}, "doping_at_that_power_factor_per_cm3": {"300 K": 1e+20, "600 K": 1e+21, "900 K": 1e+21}, "seebeck_coefficient_at_that_power_factor_microvolt_per_K": {"300 K": 130, "600 K": 99, "900 K": 144}, "with_a_coefficient_of_at_least_100_microvolt_per_K": {"highest_power_factor_over_relaxation_time_1e10_W_per_m_K2_s": {"600 K": 21}, "doping_at_that_power_factor_per_cm3": {"600 K": 9e+20}, "seebeck_coefficient_at_that_power_factor_microvolt_per_K": {"600 K": 101}}, "gap_of_these_bands_eV": 2.38}, "structure": {"cell": {"a": 13.254, "b": 3.905, "c": 10.077, "beta": 129.8}, "sites": [["Y", "4i", 0.241, 0, 0.3561], ["Y", "4i", 0.4415, 0, 0.1438], ["N", "4i", 0.3531, 0, 0.6403], ["Se", "4i", 0.165, 0, 0.7725], ["S", "2a", 0, 0, 0]], "relaxed_in": "r²SCAN", "starting_structure": "a calculated one, made by putting other elements into a structure from the Materials Project or the Crystallography Open Database and relaxing it with the learned potential PET-OMat"}, "ground_state": {"method": "r²SCAN", "program": "dft", "energy_above_hull_meV_per_atom": 0, "magnetic_order": "none"}, "notes_on_the_results": {"notes": ["The bands are r²SCAN's, corrected by a fit to HSE06's own levels at 46 k-points. Near the edges the fit misses a point that is left out of it by about 7 meV, on average.", "The bands have a gap of 2.38 eV, against a gap of 1.79 eV in r²SCAN with spin–orbit coupling.", "Within 0.3 eV of their top, the valence bands have maxima at the zone-boundary point k = (1, 0, −0.5) (one valley), at a point near k = (0, 0.35, 0.5) (2 valleys, 0.24 eV lower), at the zone-boundary point k = (0, 0, 0.5) (one valley, 0.26 eV lower) and at Γ (one valley, 0.30 eV lower). Here k is in the reciprocal axes of the conventional cell. Valleys with a barrier of under 15 meV between them count as one.", "The highest power factor is sought among the dopings of 10¹⁷ to 10²¹ per cm³ that give the coefficient the carriers' own sign, and leave the Fermi level within 0.5 eV of the gap. At 600 and 900 K it is still rising at one of those limits. At 600 K its coefficient is under 100 μV/K in size, so the carriers' own conduction of heat would leave a poor thermoelectric."]}, "run_times": {"this_property": ["r²SCAN+SOC single point with band energies, 7 runs (9 atoms, 48 k-points): from 10 s (bands at 12 k-points) to 25 s (bands at 85 k-points) on 16 vCPUs (AMD EPYC), summing to 2.1 min.", "Gaussian-process model of a hybrid's correction to the bands, 3 runs: 1 to 2 s each on 4 vCPUs (Intel Xeon), summing to 4 s.", "HSE06+SOC single point with band energies, 2 runs (9 atoms, 24 k-points, light settings): 69 s (bands at 15 k-points) and 95 s (bands at 19 k-points) on 16 vCPUs (AMD EPYC).", "BoltzTraP2, band interpolation and Boltzmann transport (9 atoms, 7 bands, 391 irreducible k-points): 5 s on 4 vCPUs (Intel Xeon).", "BoltzTraP2, band interpolation and search for valleys (9 atoms, 7 bands, 391 irreducible k-points): 4 s on 4 vCPUs (Intel Xeon).", "Together these used 79 vCPU-minutes."]}}